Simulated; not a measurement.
{"formula": "La8RuIr2Pt", "space_group": "P2/m", "property": "Mössbauer parameters", "of": {"nucleus": "99Ru"}, "method": {"name": "r²SCAN", "program": "dft", "known_error": "In our tests its isomer shifts missed 11 measured ones by 0.06 mm/s on average, of a range of 1.9."}, "notes": ["The parameters are for atoms at rest. Velocities are for the γ ray of 89.4 keV. The coupling is eQVzz, for the excited level's tabulated quadrupole moment Q of +231 mb (Stone, IAEA, INDC(NDS)-0833, 2021).", "The isomer shift is against Ru metal, from the density at the nucleus by a straight line that is fitted to the measured shifts of 11 sites. Four of those are complex ions, which we calculated in salts of our own choice. We haven't compared this nucleus's calculated couplings with measured ones.", "Spin–orbit coupling is left out, which can move the gradients at and beside Ir and Pt. In our tests it moved some heavy elements' by next to nothing, and Bi's in Bi₂Se₃ by over half."], "structure": {"cell": {"a": 6.812, "b": 8.64, "c": 6.865, "beta": 90.49}, "sites": [["La", "2m", 0.2823, 0, 0.6728], ["La", "2n", 0.2894, 0.5, 0.6663], ["La", "4o", 0.2165, 0.2406, 0.1713], ["Ru", "1a", 0, 0, 0], ["Ir", "2l", 0.5, 0.2496, 0.5], ["Pt", "1b", 0, 0.5, 0]], "relaxed_in": "r²SCAN", "starting_structure": "a calculated one from the Alexandria database"}, "values": {"sites": {"Ru": {"isomer_shift_mm_per_s": 0.41, "quadrupole_coupling_mm_per_s": -0.49, "Vzz_1e21_V_per_m2": -6.39, "asymmetry": 0.39, "Vzz_axis": "towards a neighbouring La"}}}, "ground_state": {"method": "r²SCAN", "program": "dft", "energy_above_hull_meV_per_atom": 27, "magnetic_order": "none"}, "notes_on_the_results": {"notes": ["By Löwdin's projections, Ru's d orbitals hold 7.57 electrons, and dxy + dx²−y² − (dxz + dyz)/2 − dz² is +0.02, with z along the axis of Vzz. These counts move charge from anions to cations, so they compare only between sites with like neighbours, and to about 0.03 electron. A positive imbalance makes Vzz more positive, but uneven p orbitals, which aren't counted, often outweigh it."]}, "run_times": {"this_property": ["r²SCAN single point with electric field gradients, 2 runs (12 atoms): 17 s (200 k-points) and 35 s (480 k-points) on 16 vCPUs (AMD EPYC).", "r²SCAN single point (12 atoms, 200 k-points): 31 s on 16 vCPUs (AMD EPYC).", "Together these used 22 vCPU-minutes."]}}